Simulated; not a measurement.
{"property": "hyperfine couplings of a paramagnetic defect, as ESR and ENDOR would see them", "host": "α-Al₂O₃", "formula": "Al2O3", "defect": "C on a site of Al next to an interstitial H", "symbol": "C_Al–H_i", "charge": 1, "spin_S": "1/2", "method": "Every coupling is calculated by DFT, and not measured, in the plane-wave PAW program VASP 6.6.1 (a patched build), with the tensors as in Szász, Hornos, Marsman and Gali (Phys. Rev. B 88, 075202). Each is under its method's name: the screened hybrid HSE06; DD-PBE0, an unscreened hybrid with a share of 1/ε∞ = 0.322 of exact exchange (with ε∞ from r²SCAN in our DFT code); the meta-GGA r²SCAN; or the GGA PBEsol. With less exact exchange a trapped carrier tends to spread further. The cell has 190 sites, on r²SCAN's lattice from our DFT code, with the Γ point alone, a cutoff of 400 eV and the PAW files Al_GW, C, H and O. The starting structure and the spin came from an earlier search over sites, shapes and spins, in r²SCAN and HSE06 in our DFT code. HSE06 relaxed it at that spin, aiming at forces under 0.05 eV/Å. Each method was then made self-consistent at that one structure and spin, from HSE06's orbitals. The contact term includes VASP's perturbative term for the core's polarisation at C and O, which VASP finds with a GGA's potential in every method. It leaves out the frozen core's polarisation at Al. The calculation is scalar-relativistic, with no spin–orbit coupling, and so has no g shift and no orbital term. It has no vibrations either. Nuclear spins, moments and abundances are from EasySpin's table, after Stone (IAEA INDC(NDS)-0658 and 0650).", "lab_check": "For nuclei other than transition-metal guests' own, the method passed its check against 73 measured couplings of 45 centres: HSE06's median error in a coupling's size was 7%, with 65 within 30%. DD-PBE0's was 7%, r²SCAN's 10% and PBEsol's 19%. HSE06's median error in 16 measured quadrupole couplings' sizes was 8%, and 58 of 71 centres had the point group of their source's model. Signs weren't checked, and many of the measured values were read from abstracts or from others' tables. Another 8 measured centres have no finished calculation.", "known_error": "In tests in HSE06 on a few centres, the largest coupling of the atom with the most spin changed by up to 7% in a cell twice as large (5 centres, in SiC, AlN, Si₃N₄ and HfO₂), by up to 3% with a higher cutoff and finer grids (9 centres), and by under 1% when relaxed further (10). In the first two of those tests, weaker couplings changed by up to 11% and 6%. All of those were at the Γ point. For five more centres in smaller cells of InGaZnO₄, In₂O₃ and ZnO, three of them at a mean-value point, the higher cutoff and finer grids changed none by over 4%. In narrower gaps the spin reaches further, and the errors are larger: for Se⁺ in Si, in PBEsol, 512 sites on a mesh changed the nearest Si's coupling by about 20%, and a weaker one by over a factor of two. Each PAW file was tested on a few small radicals or free ions, against all-electron X2C in PySCF in the same functional, with the coupling's operator by our own code. Each isotope below has VASP's error in a for the worst test with s-like spin, and for the worst with pure p or d spin, whose a comes from polarisation alone, where there was such a test. Those errors are percentages of the all-electron HSE06 value, and a positive one lies on the side away from zero. With p or d spin, much of r²SCAN's and PBEsol's difference from HSE06 in a is this error in the core's treatment, so b and the atoms' spins compare the functionals more fairly. The field gradients weren't tested in that way. Quadrupole couplings of B, Zn, Ga, Ge and In may be somewhat off. Searching 61 defects again, with three times the random moves, found a lower state at 7 of their 183 stable charges (4%).", "definitions": "Couplings are for H = S·A·I, with the state's whole spin S, and include the sign of the isotope's magnetic moment. The isotropic part a is the contact term. The axial part b is half of the dipolar principal value of largest size, so an axial tensor has a + 2b along its axis and a − b across it. At g = 2, 28.0 MHz splits a line by 1 mT. Vzz is the electric field gradient's principal value of largest size, and η is |Vxx − Vyy|/|Vzz|. In the methods other than HSE06, b and Vzz are from the principal values whose axes lie nearest to HSE06's. An atom's spin is the net spin, in electrons, of all the space that is nearer to it than to any other atom, so a vacancy's is shared among its neighbours. The parts by angular momentum are those within its PAW sphere, which misses much of a diffuse orbital and can take in some of a neighbour's. Places are in Å from the defect's middle. They and the axes are in the Cartesian frame of the primitive cell below. A small v is a vacancy.", "notes": ["In the search this charge was never the lowest, at any Fermi level in the gap, so it would be seen only out of equilibrium, as after light or irradiation.", "The quadrupole coupling of Al may be somewhat too small, through its PAW file."], "structure_in_HSE06": {"in_words": "One H lies between the sites, with 1 O at 0.98 Å. One C lies between the sites, with 3 O at 1.38 to 1.40 Å. A 6-fold site of Al is empty, 1.39 Å from the H and 1.15 Å from the C. Those two atoms are 2.16 Å apart.", "atoms_as_element_x_y_z_spin": ["H 0.08 -0.84 -0.78 0.01", "C -0.03 0.44 0.96 0.67", "O 0.69 -0.96 -1.54 0.00", "O -0.69 1.63 0.73 0.07", "O 1.34 0.38 0.73 0.07", "O -0.72 -0.74 0.67 0.06", "O 0.70 1.72 -1.64 0.00", "O -1.59 0.39 -1.65 0.00", "Al 2.35 -1.00 -0.68 0.01", "Al -0.07 -2.41 -2.44 0.00", "Al -0.09 0.47 -2.76 0.00", "O -1.67 -2.41 -1.48 0.00", "O 1.60 -2.20 0.66 0.00", "O 0.87 1.82 2.88 0.02", "Al -2.45 -0.87 -0.76 0.00", "O -1.74 0.49 2.86 0.02", "O 0.71 -1.10 2.87 0.02"]}, "spin_on_all_atoms_by_element": {"HSE06": {"Al": 0.04, "C": 0.67, "H": 0.01, "O": 0.28}, "DD-PBE0": {"Al": 0.04, "C": 0.68, "H": 0.01, "O": 0.27}, "r²SCAN": {"Al": 0.04, "C": 0.68, "H": 0.01, "O": 0.27}, "PBEsol": {"Al": 0.06, "C": 0.62, "H": 0.01, "O": 0.31}}, "isotopes": {"¹³C": {"I": "1/2", "γ/2π_MHz/T": 10.708, "natural_abundance_percent": 1.07, "tests_on_radicals": {"with s-like spin": {"all_electron_a_in_HSE06_MHz": 288, "VASP's_error_percent": {"HSE06": 1, "r²SCAN": 9, "PBEsol": 5}}, "with pure p spin": {"all_electron_a_in_HSE06_MHz": 83.2, "VASP's_error_percent": {"HSE06": 5, "r²SCAN": 40, "PBEsol": 19}}, "VASP's_error_in_b_in_HSE06_percent": 3}}, "¹H": {"I": "1/2", "γ/2π_MHz/T": 42.577, "natural_abundance_percent": 99.9885, "tests_on_radicals": {"with s-like spin": {"all_electron_a_in_HSE06_MHz": 1440, "VASP's_error_percent": {"HSE06": 0, "r²SCAN": 1, "PBEsol": 0}}}}, "¹⁷O": {"I": "5/2", "γ/2π_MHz/T": -5.774, "Q_barn": -0.0256, "natural_abundance_percent": 0.038, "tests_on_radicals": {"with s-like spin": {"all_electron_a_in_HSE06_MHz": -275, "VASP's_error_percent": {"HSE06": 3, "r²SCAN": 15, "PBEsol": 6}}, "with pure p spin": {"all_electron_a_in_HSE06_MHz": -58.8, "VASP's_error_percent": {"HSE06": 5, "r²SCAN": 69, "PBEsol": 19}}, "VASP's_error_in_b_in_HSE06_percent": 2}}, "²⁷Al": {"I": "5/2", "γ/2π_MHz/T": 11.103, "Q_barn": 0.1466, "natural_abundance_percent": 100.0, "tests_on_radicals": {"with s-like spin": {"all_electron_a_in_HSE06_MHz": 640, "VASP's_error_percent": {"HSE06": -1, "r²SCAN": -5, "PBEsol": 0}}, "with pure p spin": {"all_electron_a_in_HSE06_MHz": -118, "VASP's_error_percent": {"HSE06": 4, "r²SCAN": 11, "PBEsol": -4}}, "VASP's_error_in_b_in_HSE06_percent": 0}}}, "about_the_shells": "No symmetry was imposed on the runs. The approximate point group has those of the crystal's operations that keep the nearby atoms within 0.07 Å (0.2 Å in a flexible network, if its bonds match), and the main spins and their couplings within 15%, in HSE06 or on a mesh if one was run. Spins and tensors are averaged over it, since the supercell and its k-point often have less symmetry than the defect. Where they split like nuclei by more than that, the group found is too low. A shell is the nuclei of one element that lie about as far from the defect's middle and whose principal values match within about 5% of the largest, by symmetry or by chance. Its values are their mean, and its place, neighbours and axis are those of one of them. Only the defect's own atoms, those with the most spin and the most strongly coupled are given, and none that lies nearly as close to the defect's image in the next cell. The values are for one frozen structure, whose spin can be gathered on fewer atoms than ESR finds. A real centre that hops or tunnels between like distortions shows their average, and one on another of the host's sites may differ.", "approximate_point_group": "C1", "shells": [{"nucleus": "¹³C", "count": 1, "role": "the defect's own and the one with the most spin in HSE06", "place_Å": "-0.03 0.44 0.96", "neighbours": "3 O at 1.38 to 1.40 Å", "spin_on_each_atom": {"HSE06": 0.669, "DD-PBE0": 0.679, "r²SCAN": 0.679, "PBEsol": 0.621}, "spin_in_its_sphere_in_HSE06": {"s": 0.067, "p": 0.39}, "isotropic_a_MHz": {"HSE06": 421, "DD-PBE0": 433, "r²SCAN": 476, "PBEsol": 369}, "core's_part_of_a_in_HSE06_MHz": -84.5, "axial_b_MHz": {"HSE06": 78.5, "DD-PBE0": 79.6, "r²SCAN": 82.0, "PBEsol": 72.1}, "principal_values_in_HSE06_MHz": [578, 343, 343], "axis_of_b_in_HSE06": "-0.02 -0.03 1.00"}, {"nucleus": "¹H", "count": 1, "role": "the defect's own", "place_Å": "0.08 -0.84 -0.78", "from_the_nearest_atom_with_the_most_spin_Å": 2.16, "neighbours": "1 O at 0.98 Å", "spin_on_each_atom": {"HSE06": 0.007, "DD-PBE0": 0.007, "r²SCAN": 0.007, "PBEsol": 0.009}, "isotropic_a_MHz": {"HSE06": 0.18, "DD-PBE0": 0.15, "r²SCAN": 0.8, "PBEsol": 0.56}, "axial_b_MHz": {"HSE06": 4.01, "DD-PBE0": 4.05, "r²SCAN": 4.01, "PBEsol": 3.83}, "principal_values_in_HSE06_MHz": [8.2, -5.82, -1.84], "axis_of_b_in_HSE06": "-0.17 0.49 0.86"}, {"nucleus": "¹⁷O", "count": 1, "place_Å": "-0.69 1.63 0.73", "from_the_nearest_atom_with_the_most_spin_Å": 1.38, "neighbours": "1 C at 1.38 Å and 3 Al at 1.97 to 2.17 Å", "spin_on_each_atom": {"HSE06": 0.071, "DD-PBE0": 0.069, "r²SCAN": 0.067, "PBEsol": 0.077}, "spin_in_its_sphere_in_HSE06": {"s": 0.002, "p": 0.045}, "isotropic_a_MHz": {"HSE06": -15.4, "DD-PBE0": -16.1, "r²SCAN": -22.6, "PBEsol": -11.3}, "core's_part_of_a_in_HSE06_MHz": 8.89, "axial_b_MHz": {"HSE06": -14.4, "DD-PBE0": -14.4, "r²SCAN": -14.4, "PBEsol": -14.1}, "principal_values_in_HSE06_MHz": [-44.1, -2.35, 0.22], "axis_of_b_in_HSE06": "0.20 -0.25 0.95", "quadrupole_coupling_eQVzz/h_MHz": {"HSE06": -9.06, "DD-PBE0": -9.16, "r²SCAN": -9.09, "PBEsol": -8.51}, "η_in_HSE06": 0.21}, {"nucleus": "¹⁷O", "count": 1, "place_Å": "-0.72 -0.74 0.67", "from_the_nearest_atom_with_the_most_spin_Å": 1.4, "neighbours": "1 C at 1.40 Å and 1 Al at 1.99 Å", "spin_on_each_atom": {"HSE06": 0.06, "DD-PBE0": 0.059, "r²SCAN": 0.057, "PBEsol": 0.064}, "spin_in_its_sphere_in_HSE06": {"s": 0.002, "p": 0.038}, "isotropic_a_MHz": {"HSE06": -18.0, "DD-PBE0": -18.6, "r²SCAN": -25.2, "PBEsol": -14.2}, "core's_part_of_a_in_HSE06_MHz": 7.57, "axial_b_MHz": {"HSE06": -12.8, "DD-PBE0": -12.8, "r²SCAN": -12.7, "PBEsol": -12.3}, "principal_values_in_HSE06_MHz": [-43.5, -6.47, -3.96], "axis_of_b_in_HSE06": "0.07 0.27 0.96", "quadrupole_coupling_eQVzz/h_MHz": {"HSE06": -8.6, "DD-PBE0": -8.7, "r²SCAN": -8.6, "PBEsol": -8.05}, "η_in_HSE06": 0.15}, {"nucleus": "¹⁷O", "count": 1, "place_Å": "1.34 0.38 0.73", "from_the_nearest_atom_with_the_most_spin_Å": 1.39, "neighbours": "1 C at 1.39 Å and 3 Al at 1.95 to 2.22 Å", "spin_on_each_atom": {"HSE06": 0.07, "DD-PBE0": 0.068, "r²SCAN": 0.066, "PBEsol": 0.076}, "spin_in_its_sphere_in_HSE06": {"s": 0.002, "p": 0.044}, "isotropic_a_MHz": {"HSE06": -14.6, "DD-PBE0": -15.4, "r²SCAN": -21.5, "PBEsol": -10.5}, "core's_part_of_a_in_HSE06_MHz": 8.75, "axial_b_MHz": {"HSE06": -14.2, "DD-PBE0": -14.2, "r²SCAN": -14.1, "PBEsol": -13.9}, "principal_values_in_HSE06_MHz": [-43.0, -1.8, 0.83], "axis_of_b_in_HSE06": "-0.31 -0.09 0.95", "quadrupole_coupling_eQVzz/h_MHz": {"HSE06": -8.98, "DD-PBE0": -9.07, "r²SCAN": -9.0, "PBEsol": -8.43}, "η_in_HSE06": 0.24}, {"nucleus": "²⁷Al", "count": 1, "place_Å": "0.01 3.07 -0.74", "from_the_nearest_atom_with_the_most_spin_Å": 3.14, "neighbours": "6 O at 1.76 to 2.17 Å", "spin_on_each_atom": {"HSE06": 0.007, "DD-PBE0": 0.007, "r²SCAN": 0.007, "PBEsol": 0.009}, "spin_in_its_sphere_in_HSE06": {"s": 0.002, "p": 0.002, "d": 0.001}, "isotropic_a_MHz": {"HSE06": 13.6, "DD-PBE0": 12.6, "r²SCAN": 14.7, "PBEsol": 19.2}, "axial_b_MHz": {"HSE06": 1.42, "DD-PBE0": 1.38, "r²SCAN": 1.44, "PBEsol": 1.57}, "principal_values_in_HSE06_MHz": [16.5, 12.3, 12.1], "axis_of_b_in_HSE06": "0.35 0.70 -0.62", "quadrupole_coupling_eQVzz/h_MHz": {"HSE06": 8.01, "DD-PBE0": 8.08, "r²SCAN": 7.69, "PBEsol": 7.7}, "η_in_HSE06": 0.89}, {"nucleus": "²⁷Al", "count": 1, "place_Å": "2.35 -1.00 -0.68", "from_the_nearest_atom_with_the_most_spin_Å": 3.23, "neighbours": "6 O at 1.82 to 2.22 Å", "spin_on_each_atom": {"HSE06": 0.006, "DD-PBE0": 0.006, "r²SCAN": 0.006, "PBEsol": 0.008}, "spin_in_its_sphere_in_HSE06": {"s": 0.001, "p": 0.002, "d": 0.001}, "isotropic_a_MHz": {"HSE06": 12.4, "DD-PBE0": 11.3, "r²SCAN": 13.4, "PBEsol": 18.1}, "axial_b_MHz": {"HSE06": 1.27, "DD-PBE0": 1.23, "r²SCAN": 1.29, "PBEsol": 1.43}, "principal_values_in_HSE06_MHz": [15.0, 11.2, 11.1], "axis_of_b_in_HSE06": "-0.55 0.65 0.53", "quadrupole_coupling_eQVzz/h_MHz": {"HSE06": 5.54, "DD-PBE0": 5.57, "r²SCAN": 5.32, "PBEsol": 5.38}, "η_in_HSE06": 0.78}, {"nucleus": "¹⁷O", "count": 1, "place_Å": "-1.74 0.49 2.86", "from_the_nearest_atom_with_the_most_spin_Å": 2.55, "neighbours": "4 Al at 1.84 to 1.97 Å", "spin_on_each_atom": {"HSE06": 0.02, "DD-PBE0": 0.019, "r²SCAN": 0.02, "PBEsol": 0.022}, "spin_in_its_sphere_in_HSE06": {"s": 0.001, "p": 0.012}, "isotropic_a_MHz": {"HSE06": -8.61, "DD-PBE0": -8.76, "r²SCAN": -9.88, "PBEsol": -8.13}, "core's_part_of_a_in_HSE06_MHz": 2.05, "axial_b_MHz": {"HSE06": -3.17, "DD-PBE0": -3.17, "r²SCAN": -3.41, "PBEsol": -3.25}, "principal_values_in_HSE06_MHz": [-14.9, -5.51, -5.37], "axis_of_b_in_HSE06": "0.90 0.00 -0.44", "quadrupole_coupling_eQVzz/h_MHz": {"HSE06": 2.52, "DD-PBE0": 2.53, "r²SCAN": 2.44, "PBEsol": 2.35}, "η_in_HSE06": 0.57}], "agreement_between_methods": {"about": "Each is against HSE06. The overlap is 1 − Σ|s − s′|/Σ(|s| + |s′|) over all atoms, and is 1 where their spins are the same. The counts and the mean are over the shells above that have a principal value of 5 MHz or more in HSE06, and the mean is of the changes' sizes, in the principal value whose axis lies nearest to that of HSE06's largest.", "DD-PBE0": {"overlap_of_the_atoms'_spins": 0.99, "shells_with_the_same_sign_of_a": "8 of 8", "same_strongest_shell": true, "mean_change_in_the_largest_principal_value_percent": 3}, "r²SCAN": {"overlap_of_the_atoms'_spins": 0.99, "shells_with_the_same_sign_of_a": "8 of 8", "same_strongest_shell": true, "mean_change_in_the_largest_principal_value_percent": 12}, "PBEsol": {"overlap_of_the_atoms'_spins": 0.95, "shells_with_the_same_sign_of_a": "8 of 8", "same_strongest_shell": true, "mean_change_in_the_largest_principal_value_percent": 15}}, "host_crystal": {"space_group": "R-3c", "primitive_cell_Å": ["-4.7596 0.0000 0.0000", "2.3798 -4.1219 0.0000", "-2.3798 1.3740 4.3321"], "supercell_matrix": [[-2, -3, -1], [0, 2, -1], [3, 0, -1]], "nearest_image_Å": 12.7}, "run_times": ["a rough start in PBEsol or PBEsol+U, an HSE06 relaxation, and the couplings in HSE06 and then in the three other methods, in VASP (191 atoms): 3,338 s on 16 vCPUs (Intel Xeon)."]}